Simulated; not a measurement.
{"formula": "B4C", "space_group": "Cm", "property": "a calculation that gave no result", "of": {"calculation": "a search for hops in a learned potential", "settings": {"ion": "C", "by": "vacancy"}}, "method": {"name": "a search for hops in a learned potential, for the crystal as relaxed in r²SCAN", "program": "UPET 0.3.1, and the DFT code"}, "notes": ["The remaining notes are on the crystal's structure and ground state.", "The gap in r²SCAN is typically 20 to 30% too narrow, by our tests."], "structure": {"cell": {"a": 8.753, "b": 5.594, "c": 5.045, "beta": 118.8}, "sites": [["B", "2a", 0, 0, 0], ["B", "2a", 0.1852, 0, 0.6568], ["B", "2a", 0.3834, 0, 0.6312], ["B", "2a", 0.6939, 0, 0.8083], ["B", "4b", 0.0249, 0.1625, 0.324], ["B", "4b", 0.1327, 0.2568, 0.1185], ["B", "4b", 0.2509, 0.2543, 0.5141], ["B", "4b", 0.3566, 0.161, 0.304], ["C", "2a", 0.1965, 0, 0.9944], ["C", "2a", 0.5729, 0, 0.9232], ["C", "2a", 0.8177, 0, 0.701]], "relaxed_in": "r²SCAN", "starting_structure": "a calculated one from the Alexandria database"}, "ground_state": {"method": "r²SCAN", "program": "dft", "energy_above_hull_meV_per_atom": 0, "magnetic_order": "none"}, "notes_on_the_results": {"notes": ["No barrier is given for C by vacancies, since the search in the learned potential failed to reach the saddle of a hop that may decide the barrier, and a second search, in PET-OMat, gave no sound path either. So DFT had no sound path to calculate. The search ran in the learned potential PET-MAD, in a supercell of 60 atoms that repeats every 7.5 Å, with the crystal's lattice held. The vacancy and its saddles were then relaxed again in a cell of 300 atoms (13.3 Å), whose energies are given. The potential has no notion of charge. The vacancy is lowest at C3. It is 0.01 eV higher at C2 and 2.04 eV higher at C1. Energies are counted from the vacancy's lowest form. The vacancy's lowest hops are one from C2 to C1, of 2.96 Å, with its saddle at 4.75 eV; one from C3 to C2, of 3.41 Å along ⟨121⟩, at 4.98 eV; one from C3 to C2, of 3.45 Å in the ac plane, at 5.55 eV; one from C3 to C1, of 2.91 Å in the ac plane, at 5.65 eV; one from C3 to C1, of 4.86 Å in the ac plane, at 8.24 eV. Of 10 candidate hops, 5 were followed to a saddle. As the potential relaxes them, without DFT, the hops that it followed to a saddle cross the crystal along b at 4.75 eV, which is at best an upper limit. That figure doesn't count as a value. Halfway along, and roughly relaxed by the potential in the smaller cell, one hop whose saddle wasn't reached lies at 4.04 eV. The search broke down there, so that is no result. Every barrier, place, length and energy here, but the perfect crystal's, comes from structures that the learned potential relaxed and DFT didn't. Fixed settings of the search for hops, unless a run says otherwise: BFGS relaxes the defect's forms to 0.015 eV/Å or for 150 steps, whichever comes first. A band starts with 5 to 9 images between its ends, and has springs of 1 eV/Å² and the improved tangent. FIRE moves it to 0.3 eV/Å or for 25 steps, and then, with its top image climbing and looser limits for the others, to 0.04 eV/Å or for 80 steps. A band that passes a resting place is split there. A top image that hasn't settled is then moved on its own, by BFGS. A hop is given up if its ends relax to other places, if over 0.12 eV/Å is left on its top image, or if an atom jumps over 2.2 Å between images. In a larger cell BFGS relaxes each form and saddle to 0.01 eV/Å or for 110 steps, with a saddle kept from moving along its band. Any band still running 120 minutes into the search is stopped, and so is any relaxation at 180 minutes. Within one search, any second potential only recalculates the energies, with no atom moved, and its figures aren't given here."]}, "run_times": {"this_calculation": ["The learned potential PET-MAD, relaxations and nudged elastic bands for a vacancy's hops (59 atoms, at least 5 paths, minima and saddles relaxed again with 299 atoms): 38 min on 16 vCPUs (AMD EPYC).", "The learned potential PET-OMat, relaxations and nudged elastic bands for a vacancy's hops (59 atoms, at least 6 paths, minima and saddles relaxed again with 299 atoms): 25 min on 16 vCPUs (Intel Xeon).", "Together these used 17 vCPU-hours."]}}